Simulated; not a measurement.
{"material": "amorphous Al₅₁Si₄₉ oxynitride with 34% N", "family": "silicate, aluminate and oxynitride glasses", "design": {"Al": 51, "Mg": 0, "Sr": 0, "La": 0, "Y": 0, "Sc": 0, "Ta": 0, "Ti": 0, "nitrogen": 34}, "nominal_atomic_percent": {"Al": 20.47, "Si": 19.67, "O": 39.51, "N": 20.35}, "method": "A learned potential (a NEP fitted to r²SCAN) cooled 16 melts of about 400 atoms from 3792 K at 7 K/ps in LAMMPS. Anions were kept from pairing in the melts, and any percentage of N in the name is of the anions. The densities and neighbours are the potential's, at 300 K, over the 16 that stayed amorphous. The mean coordination counts the anions around a cation, which lie within 2.4 Å of Al and 2.1 Å of Si, or 0.1 Å more for nitrogen. The neighbours are counted in the same way. The rest are means over small cells, which the potential quenched faster. r²SCAN in the DFT code relaxed the atoms without spin, in a cell whose volume the potential had set, and HSE06 was run on the result. A gap lies between a cell's highest filled and lowest empty levels at Γ, so tail and defect states count. The formation energy is from the elements' crystals and O₂ and N₂ molecules, with no correction. The quench is many orders of magnitude faster than any real melt's, and the glass has no hydrogen or pores, so a deposited film may be denser or lighter. This composition may crystallise, unmix or lose nitrogen when it is really melted.", "check_against_measurements": {"summary": "This method's density was compared with 56 measurements on bulk silicate, aluminate and oxynitride glasses, of which 23 were new after the potential's last refit. It was 4% low on average and 11% low at worst, in the only glass with Ta, and a change between two glasses was off by 3.7% (root mean square). Only one glass had Ti, and every one with nitrogen also had Mg, Sr, Sc, Y or La. The number density is the same quantity over the known mean mass, so it has the same errors. No deposited film was compared, and nor was any gap, formation energy or coordination number.", "properties": {"density": {"bar": "met", "least_change_taken_as_resolved": "8%"}, "number density": {"bar": "met", "least_change_taken_as_resolved": "8%"}}}, "density_g_per_cm3": {"mean": 2.827, "standard_error": 0.009}, "atoms_per_nm3": {"mean": 84.218, "standard_error": 0.258}, "mean_coordination": {"mean": 4.161, "standard_error": 0.009}, "formation_energy_ev_per_atom": {"mean": -2.302, "standard_error": 0.006}, "r2scan_gap_ev": {"mean": 3.603, "standard_error": 0.127}, "hse06_gap_ev": {"mean": 4.534, "standard_error": 0.132}, "each_glass_density_g_per_cm3": [2.801, 2.866, 2.816, 2.798, 2.827, 2.839, 2.848, 2.806, 2.827, 2.871, 2.882, 2.845, 2.794, 2.782, 2.768, 2.869], "neighbours": {"Al": {"O": {"number": 2.937, "distance_angstrom": 1.836}, "N": {"number": 1.371, "distance_angstrom": 1.906}}, "Si": {"O": {"number": 2.085, "distance_angstrom": 1.654}, "N": {"number": 1.921, "distance_angstrom": 1.728}}}, "small_cells": {"asked": 6, "relaxed": 6, "with_hse06": 6, "whose_relaxation_ended_early": 0, "with_crystalline_order": 0}, "run_times": ["a learned potential's quench at 7 K/ps in LAMMPS, 4 melts to a run, 4 runs (399 to 401 atoms): 4,269 to 4,838 s each on 4 vCPUs (AMD EPYC).", "a learned potential's quench of 6 small cells in LAMMPS (80 atoms): 270 s on 4 vCPUs (AMD EPYC).", "r²SCAN relaxation, 6 runs (80 to 82 atoms): 17 to 44 s each on 16 vCPUs (Intel Xeon).", "r²SCAN single point, 6 runs (80 to 82 atoms): 6 to 11 s each on 16 vCPUs (AMD EPYC, Intel Xeon).", "HSE06 single point, 6 runs (80 to 82 atoms): 21 to 29 s each on 16 vCPUs (Intel Xeon)."]}